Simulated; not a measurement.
{"material": "amorphous Sb₄₅Ge₂₅Te₁₆Se₁₄", "nominal_atomic_percent": {"Ge": 25.0, "Sb": 45.0, "Se": 14.0, "Te": 16.0}, "how_its_cells_were_made": "A learned potential (a NEP) cooled 6 melts of about 100 atoms (starting temperature 1200 K) at 0.7 K/ps, under 0.3 GPa, and another, PET-MAD, annealed them. VASP, in r²SCAN+rVV10 without spin, then relaxed each glass's atoms and volume at 0 K. The melts were cooled under a load, which was chosen to bring six trial glasses near their measured densities. So fast a quench leaves more disorder than a real glass has, and the composition may really crystallise or unmix.", "cells": 6, "density": {"method": "The volume that VASP's r²SCAN+rVV10 gave after the learned potential's quench.", "known_error": "It was about 4% under the measured density in 32 chalcogenide glasses and films.", "g_per_cm3": 5.66}, "thermal_conductivity": {"method": "Calculated by the harmonic theory of Allen and Feldman, in r²SCAN+rVV10 without spin, by our plane-wave PAW DFT code. That relaxed each cell's atoms again at its volume, to 0.003 eV/Å, and found its force constants by perturbation theory, at 300 eV and Γ. They were interpolated to 4×4×4 wavevectors. The long-ranged forces of the Born charges are left out in every cell, where the filled and empty levels at that k-point, which may be a defect's, lie within 0.5 eV, and the levels there are smeared by 0.05 eV. A mode's diffusivity sums its couplings to the others by the heat flux, and we gave that sum's delta function a Gaussian's standard deviation of 0.34 to 0.35 meV, which is four spacings of the lower half of the modes. The modes have Bose–Einstein statistics, and the structure is frozen at every temperature. Anharmonicity, the long free paths of sound waves, any electrons' heat and a film's interfaces are left out.", "known_error": "It usually reads low, and it failed its check on changes. For about 35 chalcogenide glasses and films at room temperature, it gave a median of about 0.75 of the measured value, and 0.6 to 1.15 for eight in ten. Most bulk selenides read about 0.7, as did Ge₂Sb₂Te₅, the best-measured film, while one laboratory's films and two Te-rich glasses mostly read high. It followed the changes among bulk Ge–Ga–Se glasses, but among like tellurides it did worse than assuming none. Other temperatures are unchecked, and many such glasses soften or crystallise below 600 K.", "numerical_tests": "In tests on about ten chalcogenide cells, another k-point moved the value at 300 K by up to 4%, and the recommended 500 eV by about 1% at most. Leaving out the Born charges' forces lowered it by 2 to 6%. VASP's force constants, with our own sum, gave 7% more in one cell. Twice the atoms moved GeSe₂'s by −1 ± 3%.", "cautions": ["Some of these results are doubtful; see the notes after them."], "at_300_k_w_per_m_k": 0.16, "its_standard_error_over_the_cells": 0.002, "by_cell_at_300_k_w_per_m_k": {"1": 0.167, "2": 0.164, "3": 0.163, "4": 0.154, "5": 0.153, "6": 0.158}, "thermal_diffusivity_at_300_k_mm2_per_s": 0.122, "by_temperature_w_per_m_k": {"100 K": 0.149, "150 K": 0.155, "200 K": 0.158, "250 K": 0.159, "300 K": 0.16, "400 K": 0.16, "500 K": 0.161, "600 K": 0.161}, "notes_on_the_results": {"cautions": ["In cell 1, some interpolated modes away from Γ are imaginary, and are left out."]}}, "minimum_thermal_conductivity": {"method": "Cahill and Pohl's formula, for comparison, with the speeds of sound from Voigt's averages of VASP's r²SCAN+rVV10 elastic constants. For those a learned potential proposed how the ions follow a strain.", "known_error": "It reads high. For about 35 chalcogenides, the value at 300 K was a median 1.3 times the measured one, and 1.1 to 2.1 for eight in ten. Such cells' Young's moduli average about 14% under the measured ones, so the speeds are probably a little low.", "longitudinal_and_transverse_speeds_km_per_s": [2.68, 1.47], "at_300_k_w_per_m_k": 0.31, "at_high_temperature_w_per_m_k": 0.32}, "thermodynamics": {"method": "Our harmonic sums over the same r²SCAN+rVV10 modes of our DFT code, at constant volume.", "known_error": "They weren't checked against measurements. They leave out anharmonicity, expansion, the glass transition and the configurational entropy.", "heat_capacity_j_per_g_k": {"100 K": 0.184, "150 K": 0.21, "200 K": 0.222, "250 K": 0.227, "300 K": 0.231, "400 K": 0.234, "500 K": 0.236, "600 K": 0.237}, "vibrational_entropy_at_300_k_j_per_k_and_mole_of_atoms": 44.8, "zero_point_energy_mev_per_atom": 21.8}, "vibrations": {"method": "Our sums over the same harmonic r²SCAN+rVV10 modes and Allen–Feldman diffusivities of our DFT code, with the cells pooled. A participation ratio is 1 where all atoms share a mode's energy equally.", "known_error": "They weren't checked against measurements. In four cells of various glasses, VASP's wavenumbers agreed within about 5 cm⁻¹ (root mean square). So small a cell describes the lowest band poorly, and overstates a localised mode's participation ratio.", "columns": ["per cent of the modes", "their mean diffusivity in mm²/s", "per cent of the conductivity at 300 K", "their mean participation ratio at Γ"], "by_wavenumber_per_cm": {"0 to 20": [1.9, 0.611, 9.8, 0.27], "20 to 40": [9.3, 0.315, 24.8, 0.45], "40 to 60": [14.0, 0.221, 26.2, 0.49], "60 to 80": [14.2, 0.166, 19.7, 0.48], "80 to 100": [9.7, 0.108, 8.7, 0.36], "100 to 120": [5.6, 0.055, 2.5, 0.22], "120 to 140": [7.2, 0.043, 2.5, 0.21], "140 to 160": [11.2, 0.036, 3.2, 0.22], "160 to 180": [6.8, 0.021, 1.1, 0.15], "180 to 200": [5.0, 0.013, 0.5, 0.09], "200 to 220": [6.6, 0.012, 0.6, 0.07], "220 to 240": [3.4, 0.006, 0.2, 0.05], "240 to 260": [3.0, 0.003, 0.1, 0.04], "260 to 280": [1.8, 0.002, 0.0, 0.04], "280 to 300": [0.4, 0.0, 0.0, 0.03]}}, "run_times": ["r²SCAN+rVV10 relaxation, perturbation theory and Allen–Feldman sums in our DFT code, 6 runs (99 to 101 atoms): 1,003 to 1,241 s each on 16 vCPUs (AMD EPYC)."]}